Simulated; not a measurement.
{"material": "amorphous SiO₂/largely crystalline HfO₂ with an oxide layer of 75% Na and 25% Tb", "family": "dipole layers between amorphous silica and largely crystalline hafnia", "design": {"dopant": "Na", "codopant": "Tb", "share": 25}, "added_cations_1e14_per_cm2": {"Na": 5.44, "Tb": 1.81}, "method": "Learned potentials made this structure. NEP89 quenched the two films, and PET-MAD relaxed them, and then, with every mass set to 25 u, melted the middle of the stack at 5000 K, held it at 3200 K for 4.5 ps, cooled it to 1400 K in 9 ps and then to 100 K, and relaxed it. r²SCAN in our DFT code at 500 eV (PAW, Γ point, dipole correction) then relaxed it for up to 12 steps, towards 0.12 eV/Å. Atoms tagged 0 stayed where the potentials put them, and those tagged 2 moved as one body. The undoped stacks' and crystalline oxides' values were calculated beforehand in our DFT code, with the same PAW files. A threshold shift is the vacuum step of a blank, which is the same stack with a layer of HfO₂, less this stack's. The learned potential is poor for open 4f shells, so it melted Y in place of Tb, and only the DFT relaxation tells the two apart. There Tb is trivalent, with its 4f electrons held in the core, so their levels are left out of the gap.", "check_against_measurements": "This method missed its check: for six elements, differences between mean shifts were 0.32 V off, where 0.25 was allowed and predicting no change gives 0.44. That supports a large change's direction, and not its size. The other quantities are unchecked. No measured shift was compared for Na. No measured shift was compared for Tb.", "limits": "There is no silicon channel, gate metal or fixed charge, and the layer was put at the interface by hand. The potentials have no explicit long-range electrostatics. PET-MAD's energies favour large dipoles more than r²SCAN's do, so it probably exaggerates differences between layers. The slab's free faces can set its gap. The melt's height is fixed by an assumed volume for each oxide, which the added thickness mostly repeats.", "note": "This is one small glass. Its step scatters from glass to glass by 0.6 to 1.2 V, depending on the layer, so only the mean of many is a prediction. A state's shares are as our DFT code divides it among the atoms, and another division would give other shares.", "caution": "Some of these results are doubtful; see the notes after them.", "zero_of_the_shifts": "The blank only adds HfO₂ to HfO₂, which should shift nothing, yet its vacuum step lies 0.26 ± 0.05 V from that of the stack with no layer, for an unknown cause. So the zero of these shifts is unsure by about that much, and those from the blank were mostly more negative than the measured ones.", "threshold_shift_of_all_cells_V": {"mean": -1.317, "standard_error": 0.083, "cells": 126, "mean_from_the_stack_with_no_layer": -1.059}, "r2SCAN": {"vacuum_step_hafnia_less_silica_eV": 1.037, "slab_gap_eV": 2.785, "highest_filled_state_shares": {"O": 0.95, "Si": 0.01, "Hf": 0.02, "Na": 0.01, "Tb": 0.0}, "lowest_empty_state_shares": {"O": 0.66, "Si": 0.23, "Hf": 0.0, "Na": 0.11, "Tb": 0.0}, "threshold_shift_V": -2.861, "largest_force_left_eV_per_angstrom": 0.079, "dopants": {"Na": {"effective_coordination_number": 3.79, "oxygen_bond_angstrom": 2.338, "share_of_its_oxygens_on_Si": 0.74, "share_of_its_oxygens_on_Hf": 0.35}, "Tb": {"effective_coordination_number": 5.26, "oxygen_bond_angstrom": 2.295, "share_of_its_oxygens_on_Si": 0.55, "share_of_its_oxygens_on_Hf": 0.45}}, "Si_O_Si_bridges": 42, "oxygens_on_one_Si": 12, "O_O_bonds": 0}, "structure_from_the_learned_potentials": {"cell_angstrom": [10.5, 10.5, 28.0], "elements": "O Si O O O O O O Si Si O O O Si O O O Si O O Si O O O Si Si O Si Si Si Si O O O O O O Si Si O Si O Si O O O O O Si Si O O O Si O O O Si O O Si O Si O O Si Si O O O O O Hf O O O Hf O O O O O O O O O Hf O Hf O O O O O O O Hf O O O O O Hf O Hf O O O Hf O Hf Hf Hf O O O Hf O Hf Hf O O O Hf Hf O Hf O Hf O O Hf O O O Hf O Hf Hf Hf O Hf O O O Na O Na Na O Na O Na O O Tb Na Tb", "tags": "11000011000111110101000110110001100010001001010111000100100101010110100021211122221122221212212211122111121222221212111121122122212211111212211111111111111111", "positions_angstrom": [[0.768, 7.006, 12.222], [0.703, 1.374, 9.296], [7.84, 9.416, 5.629], [8.157, 5.403, 7.418], [1.144, 0.239, 5.876], [3.814, 4.537, 5.616], [7.608, 9.051, 9.954], [6.575, 0.977, 9.708], [5.002, 1.686, 6.151], [2.759, 5.348, 6.579], [5.724, 2.92, 5.405], [4.766, 7.956, 12.219], [4.87, 9.491, 10.095], [3.913, 8.985, 11.288], [10.212, 4.103, 12.292], [7.296, 7.758, 13.201], [7.448, 3.324, 8.927], [10.463, 4.073, 10.711], [1.737, 1.59, 7.998], [2.52, 8.277, 10.716], [8.158, 5.497, 5.791], [0.932, 2.723, 5.678], [3.029, 6.828, 5.997], [9.294, 4.923, 9.808], [0.96, 8.31, 11.356], [9.995, 9.21, 8.681], [10.341, 8.396, 10.097], [1.792, 0.433, 12.07], [6.322, 9.556, 6.195], [4.019, 7.942, 6.613], [8.679, 4.283, 8.468], [5.125, 5.776, 9.99], [6.105, 5.575, 12.238], [1.177, 5.092, 6.478], [6.14, 9.698, 7.813], [0.122, 8.522, 5.633], [1.376, 4.75, 10.464], [4.744, 5.787, 8.475], [5.435, 4.437, 5.86], [9.903, 0.354, 8.731], [5.857, 7.013, 13.025], [5.652, 0.36, 5.534], [0.051, 3.935, 6.255], [3.732, 4.557, 12.074], [9.838, 3.474, 7.65], [5.364, 3.288, 10.373], [8.956, 8.503, 7.669], [1.643, 0.771, 10.45], [5.034, 7.586, 15.922], [6.084, 2.422, 9.195], [4.578, 7.365, 8.049], [5.369, 8.294, 5.781], [9.338, 4.465, 5.302], [8.184, 8.075, 14.647], [8.583, 6.984, 5.39], [2.973, 9.179, 6.522], [10.385, 2.577, 9.973], [1.333, 9.26, 6.479], [5.412, 1.902, 7.696], [3.344, 10.271, 12.162], [9.041, 8.372, 6.047], [7.348, 9.178, 15.524], [1.845, 1.586, 6.378], [8.294, 6.552, 15.307], [5.596, 4.886, 7.422], [5.052, 4.712, 11.255], [6.35, 9.831, 9.469], [3.397, 1.702, 5.968], [0.779, 9.653, 12.219], [3.217, 5.222, 8.161], [0.969, 8.95, 8.036], [6.674, 5.241, 5.161], [6.389, 7.625, 22.413], [9.262, 0.389, 17.071], [10.345, 5.887, 22.786], [1.758, 9.756, 15.144], [7.838, 9.462, 17.473], [6.33, 7.47, 16.947], [2.287, 9.383, 22.833], [5.092, 9.374, 22.782], [2.605, 4.128, 21.009], [10.386, 4.139, 20.823], [3.897, 9.25, 19.06], [3.766, 0.74, 17.211], [2.287, 5.877, 22.827], [7.861, 0.629, 21.022], [6.387, 0.626, 22.409], [7.533, 9.379, 22.839], [0.015, 4.146, 18.657], [10.392, 0.63, 20.826], [6.483, 5.929, 18.877], [10.337, 2.39, 22.777], [2.611, 0.628, 21.018], [9.033, 7.731, 17.457], [5.142, 7.62, 20.824], [7.864, 7.633, 21.028], [2.439, 9.549, 16.928], [4.25, 2.374, 19.146], [1.808, 5.603, 14.878], [5.135, 4.125, 20.816], [2.281, 2.382, 22.828], [1.256, 0.948, 16.981], [5.134, 0.415, 18.672], [9.196, 9.502, 19.23], [2.587, 2.409, 17.682], [10.394, 7.644, 20.833], [1.172, 5.831, 18.617], [7.858, 4.134, 21.016], [3.725, 5.877, 21.299], [7.528, 2.379, 22.828], [8.976, 5.883, 21.312], [1.138, 4.131, 22.406], [2.276, 5.65, 16.786], [5.14, 0.621, 20.821], [1.2, 9.456, 18.669], [5.09, 5.87, 22.778], [5.145, 7.499, 18.738], [3.734, 4.094, 17.235], [0.162, 7.657, 18.645], [7.952, 5.936, 17.387], [5.086, 2.378, 22.775], [9.538, 8.902, 14.344], [1.489, 7.642, 16.962], [1.143, 7.633, 22.416], [1.138, 0.632, 22.411], [3.958, 5.875, 19.267], [3.727, 9.378, 21.305], [7.533, 5.876, 22.837], [8.971, 2.383, 21.303], [9.174, 2.379, 18.958], [10.343, 9.391, 22.797], [3.722, 2.379, 21.298], [6.747, 0.941, 17.576], [9.196, 5.84, 19.156], [6.385, 9.234, 18.849], [8.162, 2.408, 17.049], [9.178, 4.332, 17.078], [6.383, 4.127, 22.404], [0.032, 0.626, 18.692], [8.98, 9.383, 21.317], [2.612, 7.63, 21.021], [5.173, 4.291, 18.645], [1.285, 2.378, 19.172], [6.687, 3.866, 17.354], [8.92, 2.206, 15.272], [9.328, 4.361, 14.529], [4.322, 9.017, 15.933], [1.667, 6.538, 9.299], [8.432, 7.397, 11.186], [1.426, 1.44, 13.22], [8.171, 1.24, 7.728], [4.063, 6.735, 16.93], [3.864, 0.089, 14.408], [1.251, 3.818, 17.021], [5.225, 6.829, 14.508], [10.424, 0.462, 14.924], [0.873, 7.714, 14.614], [1.729, 5.048, 12.723]]}, "structure_after_r2SCAN": {"cell_angstrom": [10.5, 10.5, 28.0], "elements": "O Si O O O O O O Si Si O O O Si O O O Si O O Si O O O Si Si O Si Si Si Si O O O O O O Si Si O Si O Si O O O O O Si Si O O O Si O O O Si O O Si O Si O O Si Si O O O O O Hf O O O Hf O O O O O O O O O Hf O Hf O O O O O O O Hf O O O O O Hf O Hf O O O Hf O Hf Hf Hf O O O Hf O Hf Hf O O O Hf Hf O Hf O Hf O O Hf O O O Hf O Hf Hf Hf O Hf O O O Na O Na Na O Na O Na O O Tb Na Tb", "tags": "11000011000111110101000110110001100010001001010111000100100101010110100021211122221122221212212211122111121222221212111121122122212211111212211111111111111111", "positions_angstrom": [[0.889, 6.879, 12.033], [0.7, 1.352, 9.295], [7.84, 9.416, 5.629], [8.157, 5.403, 7.418], [1.144, 0.239, 5.876], [3.814, 4.537, 5.616], [7.692, 9.028, 9.894], [6.688, 0.947, 9.648], [5.002, 1.686, 6.151], [2.759, 5.348, 6.579], [5.724, 2.92, 5.405], [4.719, 7.734, 11.985], [4.945, 9.502, 10.086], [3.932, 8.91, 11.193], [10.155, 4.02, 12.226], [7.221, 7.571, 12.917], [7.448, 3.324, 8.927], [10.435, 3.976, 10.663], [1.737, 1.59, 7.998], [2.529, 8.294, 10.558], [8.158, 5.497, 5.791], [0.932, 2.723, 5.678], [3.029, 6.828, 5.997], [9.318, 4.921, 9.788], [1.004, 8.259, 11.277], [9.995, 9.21, 8.681], [10.35, 8.354, 10.059], [1.845, 0.36, 12.036], [6.322, 9.556, 6.195], [4.019, 7.942, 6.613], [8.679, 4.283, 8.468], [5.069, 5.67, 9.983], [6.125, 5.335, 12.122], [1.177, 5.092, 6.478], [6.14, 9.698, 7.813], [0.122, 8.522, 5.633], [1.39, 4.513, 10.364], [4.744, 5.787, 8.475], [5.435, 4.437, 5.86], [9.903, 0.354, 8.731], [5.808, 6.805, 12.803], [5.652, 0.36, 5.534], [0.051, 3.935, 6.255], [3.719, 4.356, 12.029], [9.838, 3.474, 7.65], [5.325, 3.155, 10.318], [8.956, 8.503, 7.669], [1.67, 0.768, 10.428], [4.891, 7.306, 15.647], [6.117, 2.367, 9.167], [4.578, 7.365, 8.049], [5.369, 8.294, 5.781], [9.338, 4.465, 5.302], [8.081, 7.782, 14.379], [8.583, 6.984, 5.39], [2.973, 9.179, 6.522], [10.273, 2.491, 9.943], [1.333, 9.26, 6.479], [5.412, 1.902, 7.696], [3.38, 10.164, 12.114], [9.041, 8.372, 6.047], [7.23, 8.888, 15.213], [1.845, 1.586, 6.378], [8.114, 6.242, 14.983], [5.596, 4.886, 7.422], [5.02, 4.541, 11.196], [6.419, 9.811, 9.456], [3.397, 1.702, 5.968], [0.8, 9.597, 12.142], [3.217, 5.222, 8.161], [0.969, 8.95, 8.036], [6.674, 5.241, 5.161], [6.103, 7.266, 22.07], [9.038, 0.052, 16.738], [10.059, 5.527, 22.444], [1.613, 9.413, 14.887], [7.609, 9.116, 17.196], [6.192, 7.21, 16.665], [2.001, 9.023, 22.491], [4.806, 9.015, 22.44], [2.32, 3.768, 20.667], [10.1, 3.779, 20.48], [3.633, 8.911, 18.681], [3.558, 0.446, 16.849], [2.002, 5.517, 22.485], [7.576, 0.269, 20.679], [6.102, 0.266, 22.067], [7.248, 9.02, 22.497], [-0.251, 3.795, 18.333], [10.107, 0.27, 20.483], [6.228, 5.577, 18.53], [10.052, 2.03, 22.434], [2.326, 0.268, 20.676], [8.855, 7.385, 17.13], [4.857, 7.26, 20.482], [7.578, 7.273, 20.686], [2.246, 9.229, 16.688], [3.985, 2.019, 18.817], [1.685, 5.364, 14.761], [4.849, 3.765, 20.474], [1.996, 2.022, 22.486], [1.025, 0.62, 16.677], [4.896, 0.073, 18.341], [8.935, 9.158, 18.891], [2.343, 2.077, 17.374], [10.108, 7.284, 20.491], [0.899, 5.488, 18.373], [7.572, 3.774, 20.674], [3.44, 5.517, 20.957], [7.243, 2.019, 22.485], [8.69, 5.523, 20.97], [0.852, 3.772, 22.064], [2.136, 5.332, 16.663], [4.855, 0.262, 20.479], [0.947, 9.15, 18.386], [4.805, 5.511, 22.436], [4.921, 7.159, 18.421], [3.542, 3.721, 16.893], [-0.058, 7.336, 18.352], [7.742, 5.594, 17.077], [4.801, 2.018, 22.433], [9.448, 8.557, 14.034], [1.372, 7.316, 16.772], [0.858, 7.273, 22.074], [0.853, 0.272, 22.068], [3.67, 5.522, 18.89], [3.442, 9.018, 20.962], [7.248, 5.516, 22.495], [8.686, 2.023, 20.96], [8.909, 2.034, 18.618], [10.058, 9.031, 22.454], [3.436, 2.019, 20.956], [6.515, 0.572, 17.255], [8.916, 5.478, 18.819], [6.131, 8.898, 18.567], [7.913, 2.048, 16.698], [8.937, 3.981, 16.731], [6.098, 3.767, 22.062], [-0.22, 0.303, 18.374], [8.694, 9.023, 20.974], [2.326, 7.271, 20.679], [4.944, 3.933, 18.317], [1.028, 2.03, 18.858], [6.447, 3.49, 17.038], [8.672, 1.866, 14.928], [9.118, 4.053, 14.294], [4.166, 8.719, 15.708], [1.617, 6.389, 9.378], [8.531, 7.341, 11.111], [1.497, 1.368, 13.184], [8.212, 1.251, 7.729], [3.956, 6.375, 16.599], [3.772, 0.036, 14.426], [1.041, 3.517, 16.748], [5.118, 6.579, 14.234], [10.25, 0.14, 14.68], [0.738, 7.393, 14.472], [1.723, 4.846, 12.682]]}, "notes_on_the_results": {"known_limit": "Where our DFT code holds a lanthanide's 4f shell in the core, it uses pslibrary's PAW files with an added f projector. That projector was set by agreement with VASP, so a repeat in VASP isn't wholly independent. "}, "run_times": ["melt and quench of 2 cells with the learned potential PET-MAD, 64 runs (158 atoms): 2,491 to 6,196 s each on 4 vCPUs (AMD EPYC, Intel Xeon).", "r²SCAN relaxation in our DFT code, 127 runs (158 atoms): 100 to 1,220 s each on 16 vCPUs (AMD EPYC, Intel Xeon).", "HSE06 single point in our DFT code, 4 runs (158 atoms): 748 to 918 s each on 16 vCPUs (Intel Xeon)."]}